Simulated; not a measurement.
{"formula": "Sc12Ni5Al", "space_group": "Immm", "property": "orbital make-up of the electronic states", "method": {"name": "r²SCAN, with Löwdin's projections of the states", "program": "our DFT code", "known_error": "In our tests on 61 crystals, our DFT code and VASP agreed within 0.05 eV on a centre and 1 point on a share nine times in ten, but another choice of orbitals often changes a share by 10 to 60% of itself, and typically moves a centre by 0.1 eV, or by 0.3 for an early metal's d and 0.7 for a metal's p."}, "notes": ["Our DFT code projects the states on free atoms' orbitals, made orthogonal by Löwdin's method, and our own script averages over energy, so counts and shares are approximate.", "A shell's centre is the mean energy of the middle 80% of its filled states, over all its element's atoms, and its marks are the means around their 10% and 90% points. Its count includes its share of the bonds, so a formally empty shell has one too.", "Energies are from the Fermi level, and states are counted down to −12 eV, or −17 for Sc 3d and Al 3p. A shell may have gaps between its marks, so its centre is a mean and needn't be a level. Weight in a distant band can pull a mark far out, and the centre too.", "Densities of states are of both spins, and are converged to about 5%, except beside narrow peaks and in dips. Those at the Fermi level are averaged over about 0.1 eV, so beside a steep edge they take in its tail.", "The rest of the states lies in shells that aren't named, such as most elements' outer s, or in no orbital, as between the atoms. Most metals' empty p shells aren't projected on, so their neighbours' counts and shares take in part of that weight.", "The d shell of Sc is wide enough to take in part of the neighbours' states, so its weight in the filled states and at the Fermi level can be too high."], "values": {"filled_shells": {"Sc 3d": {"electrons_per_atom": 1.9, "centre_eV": -1.47, "lower_mark_eV": -3.2, "upper_mark_eV": -0.2}, "Ni 3d": {"electrons_per_atom": 8.9, "centre_eV": -2.31, "lower_mark_eV": -3.0, "upper_mark_eV": -1.4}, "Al 3p": {"electrons_per_atom": 3.0, "centre_eV": -1.74, "lower_mark_eV": -3.5, "upper_mark_eV": -0.5}}, "states_at_the_fermi_level_per_eV_per_atom": 0.93, "mean_states_per_eV_per_atom_in_ranges_from_the_fermi_level": {"−1.5 to 0 eV": 0.78, "−0.3 to 0 eV": 0.91, "0 to 0.3 eV": 0.87, "0 to 1.5 eV": 1.22}, "shares_at_the_fermi_level_percent": {"Sc 3d": 66, "Ni 3d": 12, "Al 3p": 2, "the rest": 20}, "states_at_the_fermi_level_per_eV_per_atom_of_its_element": {"Sc 3d": 0.92, "Ni 3d": 0.39, "Al 3p": 0.36}}, "structure": {"cell": {"a": 8.687, "b": 8.768, "c": 9.187}, "sites": [["Sc", "8l", 0, 0.1942, 0.2233], ["Sc", "8m", 0.299, 0, 0.325], ["Sc", "8n", 0.2862, 0.1836, 0], ["Ni", "2a", 0, 0, 0], ["Ni", "4g", 0, 0.3547, 0], ["Ni", "4j", 0.5, 0, 0.1275], ["Al", "2c", 0.5, 0.5, 0]], "relaxed_in": "r²SCAN", "starting_structure": "a calculated one from the Alexandria database"}, "ground_state": {"method": "r²SCAN", "program": "our DFT code", "energy_above_hull_meV_per_atom": 4, "magnetic_order": "none"}, "notes_on_the_results": {"notes": ["Within 1.5 eV of the Fermi level the density of states, per eV and atom and averaged over about 0.1 eV, is highest (1.83) at +1.05 eV. Within 1.5 eV of the Fermi level it is lowest (0.51) at −1.35 eV."]}, "run_times": {"this_property": ["Our DFT code, r²SCAN single point with density of states (18 atoms, 6×6×6 k-mesh, 11×11×11 k-mesh for the density of states): 74 s on 16 vCPUs (AMD EPYC)."]}}